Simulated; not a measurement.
{"formula": "Ag2NiO2", "space_group": "R-3m", "property": "core-level shift in X-ray photoemission", "of": {"line": "O 1s", "reference": "IrO₂, in space group 136"}, "method": {"name": "r²SCAN without a U or spin–orbit coupling, with a core electron lifted to the Fermi level on one atom in a supercell of 160 atoms, and the valence electrons relaxed (ΔSCF). Our own script subtracts the reference crystal's result", "program": "VASP 6.6.1", "known_error": "Our only tests on magnets were ten lines of Fe, Co, Ni, NiO, Co₃Sn₂S₂, CuBi₂O₄ and VN (to which r²SCAN gives moments), of which divalent Cu's lay 1.5 eV below the measured one, and the others from 0.7 below to 0.4 above, while in ionic oxides without moments most lines were about 1 eV too high."}, "notes": ["The spins were started in the crystal's antiferromagnetic order, but without its U. The reference, IrO₂, is calculated with no moments allowed, so any shift includes what the moments themselves do.", "A positive shift is a higher binding energy than the reference's. The initial-state part is from the level's depth in the ground state, and the screening part is positive where the hole is screened less well than in the reference. Satellites, vibrations and surfaces are left out.", "The level's depth is from the crystal's own cell, and the screening part from two runs of the supercell with the same settings, with the hole and without. There the hole's atom is a species of its own, and the others may have softer PAW files.", "The reference was calculated at its measured structure.", "The remaining notes are on the crystal's structure and ground state.", "r²SCAN+U can choose the wrong magnetic order, or give one to a crystal that really has none."], "caution": "Some of these results are doubtful; see the notes after them.", "values": {"binding_energy_from_the_fermi_level_eV": 528.23, "binding_energy_shift_eV": -1.77, "initial_state_part_eV": -1.34, "screening_part_eV": -0.44, "counted_from": "the Fermi level", "reference_counted_from": "the Fermi level"}, "structure": {"cell": {"a": 2.967, "c": 23.437}, "sites": [["Ag", "6c", 0, 0, 0.2146], ["Ni", "3a", 0, 0, 0], ["O", "6c", 0, 0, 0.3788]], "relaxed_in": "r²SCAN+U (U = 2.4 eV on Ni)", "starting_structure": "a measured one from the Crystallography Open Database"}, "ground_state": {"method": "r²SCAN+U", "program": "our DFT code", "energy_above_hull_meV_per_atom": 32, "magnetic_order": "antiferromagnetic"}, "notes_on_the_results": {"notes": ["A magnetic oxide or halide that has no gap here may be a false metal, whose orbitals can rearrange throughout the supercell once the hole lowers the symmetry, and so make the hole too cheap. A cell of 40 atoms gives the same cost within 0.2 eV, which shows no sign of such a rearrangement. It doesn't tell whether the real crystal has a gap.", "The remaining notes are on the crystal's structure and ground state.", "The crystal comes out as a metal with its U, which suits insulators: a U favours moments, and an order of charges or orbitals that would open a gap can be missed."]}, "run_times": {"this_property": ["VASP, r²SCAN ground state with its core levels, 2 runs: 61 s (6 atoms, 1,408 k-points) and 4.7 min (10 atoms, 968 k-points, spin-polarised) on 16 vCPUs (AMD EPYC).", "VASP, r²SCAN ΔSCF core-level binding energy from a ground state and a core-hole run, 3 runs: from 15 min (48 atoms, 75 k-points) to 2.2 h (160 atoms, 16 k-points, spin-polarised) on 16 vCPUs, summing to 3.0 h.", "Together these used 49 vCPU-hours.", "Its runs, timed or not, include those on its reference."]}}